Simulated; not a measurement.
{"formula": "La2NiGaSe5", "space_group": "Cmc2_1", "property": "altermagnetism and spin splitting", "method": {"name": "r²SCAN", "program": "dft", "known_error": "Its classing of a given order agreed with a second analysis for all 137 antiferromagnets in our tests, so it is as sure as the calculated order and structure."}, "notes": ["The remaining notes are on the crystal's structure and ground state.", "r²SCAN can choose the wrong magnetic order, or give one to a crystal that really has none."], "caution": "The crystal's structure or ground state is in some doubt; see the notes after the results.", "structure": {"cell": {"a": 4.137, "b": 18.22, "c": 11.831}, "sites": [["La", "4a", 0, 0.1089, 0], ["La", "4a", 0, 0.1352, 0.3764], ["Ni", "4a", 0, 0.2669, 0.536], ["Ga", "4a", 0, 0.4247, 0.2327], ["Se", "4a", 0, 0.0499, 0.6249], ["Se", "4a", 0, 0.3102, 0.3392], ["Se", "4a", 0, 0.294, 0.028], ["Se", "4a", 0, 0.3602, 0.6789], ["Se", "4a", 0, 0.5039, 0.3988]], "relaxed_in": "r²SCAN", "starting_structure": "a calculated one from the Alexandria database"}, "values": {"is_altermagnet": false, "largest_spin_moment_within_a_sphere_μB": 0.81, "best_other_order_less_best_altermagnet_meV_per_magnetic_atom": -8.6}, "ground_state": {"method": "r²SCAN", "program": "dft", "energy_above_hull_meV_per_atom": 90, "magnetic_order": "antiferromagnetic"}, "notes_on_the_results": {"notes": ["In the calculated order, spins are opposed in all of the Ni–Ni pairs at 4.14 Å. The real crystal's pattern can be another.", "It isn't an altermagnet, since a translation takes one spin's atoms to the other's, which makes the two spins' bands the same at every k-point. Of the orders that were searched, the best altermagnet lies 8.6 meV per Ni higher. That compares the best order of each sort on the structure and k-points of the search's rougher runs, and so leaves out what each gains by relaxing.", "The remaining notes are on the crystal's structure and ground state.", "Calculated moments can open a gap as narrow as this crystal's in one that is really a metal, as r²SCAN's do in TaSe₂, though a real gap may also be wider."]}}